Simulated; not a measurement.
{"material": "amorphous B₅₂C₃₈Si₁₀ at 2.845 g/cm³", "family": "covalent amorphous films", "design": {"base": "B", "second": "C", "second_percent": 38, "third": "Si", "third_percent": 10, "fourth": null, "fourth_percent": 0, "packing": 105}, "nominal_atomic_percent": {"B": 52.0, "C": 38.0, "Si": 10.0}, "method": "One cell of this glass, which learned potentials quenched from the melt and DFT then relaxed. One cell's values scatter about the glass's. Springs hindered gas molecules from forming while it was hot, and where there is Si they also hinder any O from bonding to C or H. The density is an input. So fast a quench leaves far more dangling bonds than a real film has, and the composition may really crystallise or unmix. VASP then calculated the cells in r²SCAN+rVV10 at one k-point, without spin. A cell counts as relaxed if no force is over 0.15 eV/Å. A learned potential proposes how the ions follow a strain or a field, and directions in which it slides are pinned. That can leave one cell's modulus a fifth too high. The moduli are Voigt's averages, an upper bound. Neighbours are counted within 0.4 Å of the sum of their covalent radii but not across four-membered rings, and their means are over the atoms other than hydrogen. The mean bond length averages each kind of bond's median, and leaves out bonds to hydrogen. The formation energy is from the elements' crystals and molecules, whose runs had their own cutoff and k-meshes, with no correction. The electrons' responses are plain r²SCAN's. The spectrum is of independent electrons on a finer mesh, with the empty bands raised by HSE06's shift. The index is at 633 nm, from ε∞ in a finite field, with that spectrum's dispersion. A defect's absorption can pull a cell's index below √ε∞.", "check_against_measurements": {"summary": "Against measurements on deposited films, at their measured densities, this method's mean error, and its root-mean-square error in a change, were: Young's modulus 15% high and 31% (9 cases, and 4 with no value); index 31% high and 76% (10 cases, and 7 with no value); dielectric constant κ 4% low and 23% (13 cases, and 1 with no value). Over amorphous materials of all sorts, they were 1% high and 2% for 50 bond lengths, and 1% high and 13% for 53 coordination numbers. The index did no better than predicting no change. No formation energy or thermal conductivity was compared.", "properties": {"Young's modulus": {"bar": "missed, with an error in a change of 31%, against a bar of 22% and 143% for predicting no change", "least_change_taken_as_resolved": "37%"}, "dielectric constant κ": {"bar": "missed, with an error in a change of 23%, against a bar of 15% and 40% for predicting no change", "least_change_taken_as_resolved": "27%"}, "mean bond length": {"bar": "missed, with an error in a change of 2.7% among films, against a bar of 2% and 22% for predicting no change", "least_change_taken_as_resolved": "4%"}, "mean coordination number": {"bar": "missed, with an error in a change of 13% (15% among films), against a bar of 10% and 69% for predicting no change", "least_change_taken_as_resolved": "17%"}}, "failed": {"refractive index": "an error in a change of 76%, against a bar of 3.5% and 18% for predicting no change"}}, "atoms_in_the_cell": {"B": 52, "C": 38, "Si": 10}, "density_g_per_cm3": 2.845, "mean_coordination": 4.36, "mean_bond_length_angstrom": 1.712, "formation_energy_ev_per_atom": 0.327, "pressure_gpa": 10.192, "failures": ["It gave no elastic constants. The learned potential, which proposes the ions' moves, kept sliding into other minima."], "structure_from_the_learned_potential": {"cubic_cell_side_angstrom": 9.119, "positions_angstrom": {"B": [[5.176, 6.249, 7.119], [1.499, 9.013, 5.365], [4.601, 7.484, 0.773], [5.146, 8.993, 9.001], [1.746, 5.176, 6.552], [7.603, 1.409, 3.799], [6.775, 5.366, 6.614], [5.049, 0.012, 1.655], [7.759, 2.572, 1.232], [9.0, 0.093, 5.77], [4.233, 8.487, 4.151], [2.31, 6.119, 0.494], [4.685, 2.415, 2.119], [2.767, 3.764, 5.553], [8.223, 4.327, 8.232], [8.642, 6.781, 5.36], [3.528, 2.045, 8.139], [5.1, 7.959, 6.627], [1.865, 4.134, 8.07], [4.198, 4.159, 4.654], [4.258, 3.805, 6.31], [0.424, 3.561, 1.148], [3.529, 5.242, 7.301], [2.421, 2.247, 6.324], [2.595, 8.754, 8.875], [0.817, 5.667, 2.882], [0.234, 8.947, 0.758], [3.391, 6.796, 4.805], [7.407, 4.013, 2.094], [6.066, 2.923, 1.166], [5.873, 3.385, 7.802], [5.705, 3.355, 3.948], [0.787, 1.424, 2.315], [5.333, 5.625, 2.881], [0.87, 6.503, 7.022], [6.91, 8.793, 8.591], [0.549, 7.752, 8.128], [2.52, 6.708, 6.318], [6.122, 7.415, 2.33], [6.684, 8.758, 4.654], [6.018, 5.188, 0.6], [3.378, 1.709, 3.519], [7.592, 7.621, 7.596], [8.181, 6.112, 1.114], [5.555, 7.473, 8.306], [1.771, 7.543, 4.521], [3.92, 3.684, 0.218], [1.244, 4.14, 5.337], [0.381, 2.691, 3.643], [7.248, 0.395, 7.112], [3.187, 2.196, 0.891], [3.343, 6.2, 3.067]], "C": [[8.44, 2.06, 2.631], [2.24, 5.48, 2.287], [7.402, 5.498, 9.064], [1.686, 2.535, 1.524], [6.201, 8.953, 6.123], [0.511, 6.684, 4.085], [1.982, 2.598, 7.711], [7.123, 3.929, 7.069], [0.577, 5.138, 7.874], [4.765, 2.544, 7.104], [3.774, 0.497, 8.432], [0.898, 6.366, 8.74], [6.518, 2.204, 4.598], [7.344, 6.008, 5.276], [3.839, 0.782, 4.74], [3.059, 7.667, 3.527], [2.645, 0.819, 5.688], [3.0, 4.833, 8.833], [1.084, 9.116, 8.63], [9.071, 3.636, 4.776], [8.85, 7.653, 6.667], [5.676, 8.112, 3.702], [7.835, 8.62, 0.784], [4.163, 3.122, 3.438], [6.74, 6.343, 7.974], [3.037, 7.532, 0.593], [5.29, 6.262, 1.523], [1.827, 2.302, 3.191], [3.823, 1.027, 2.004], [7.659, 7.481, 1.802], [8.694, 3.0, 0.024], [0.93, 9.009, 2.126], [8.123, 0.034, 4.368], [4.341, 5.642, 4.221], [8.839, 4.861, 2.002], [5.44, 3.867, 0.095], [8.437, 1.28, 6.714], [6.408, 4.478, 3.153]], "Si": [[2.67, 8.615, 2.015], [5.636, 6.696, 5.071], [2.78, 3.793, 2.367], [8.838, 8.093, 3.109], [7.815, 2.782, 5.88], [7.995, 4.926, 3.979], [5.284, 1.421, 5.713], [0.451, 1.693, 8.095], [6.637, 0.912, 1.034], [3.252, 8.53, 6.868]]}}, "structure_relaxed_by_dft": {"cubic_cell_side_angstrom": 9.119, "positions_angstrom": {"B": [[5.042, 6.26, 7.143], [1.504, 9.065, 5.32], [4.566, 7.53, 0.783], [5.139, 8.957, 8.919], [1.674, 5.193, 6.523], [7.571, 1.42, 3.825], [6.88, 5.345, 6.63], [5.028, 0.101, 1.544], [7.685, 2.527, 1.02], [8.986, 0.062, 5.798], [4.247, 8.594, 4.094], [2.289, 6.135, 0.518], [4.703, 2.441, 2.166], [2.808, 3.751, 5.487], [8.225, 4.364, 8.247], [8.672, 6.744, 5.308], [3.512, 2.037, 8.152], [5.069, 7.936, 6.614], [1.864, 4.132, 8.067], [4.233, 4.161, 4.66], [4.23, 3.747, 6.318], [0.494, 3.615, 1.099], [3.537, 5.215, 7.257], [2.42, 2.313, 6.283], [2.574, 8.746, 8.844], [0.88, 5.655, 2.882], [0.205, 8.916, 0.766], [3.354, 6.671, 4.725], [7.648, 3.688, 2.237], [6.091, 3.14, 1.372], [5.877, 3.401, 7.88], [5.678, 3.321, 4.021], [0.697, 1.514, 2.275], [5.413, 5.531, 2.92], [0.979, 6.588, 7.057], [6.908, 8.645, 8.625], [0.489, 7.748, 8.183], [2.57, 6.629, 6.289], [6.085, 7.459, 2.369], [6.677, 8.849, 4.687], [5.95, 5.247, 0.626], [3.364, 1.761, 3.503], [7.681, 7.607, 7.525], [8.082, 6.046, 1.212], [5.479, 7.425, 8.322], [1.789, 7.585, 4.468], [3.887, 3.707, 0.273], [1.271, 4.12, 5.361], [0.419, 2.677, 3.671], [7.258, 0.299, 7.155], [3.138, 2.222, 0.858], [3.568, 6.235, 2.835]], "C": [[8.312, 2.181, 2.652], [2.3, 5.52, 2.237], [7.376, 5.529, 9.085], [1.632, 2.544, 1.496], [6.188, 8.923, 6.166], [0.555, 6.697, 4.064], [1.977, 2.611, 7.678], [7.117, 3.92, 7.097], [0.591, 5.164, 7.853], [4.79, 2.547, 7.19], [3.759, 0.462, 8.341], [0.928, 6.386, 8.729], [6.491, 2.168, 4.654], [7.363, 5.956, 5.254], [3.838, 0.842, 4.719], [3.126, 7.67, 3.511], [2.599, 0.895, 5.627], [2.983, 4.866, 8.836], [1.062, 9.11, 8.639], [9.095, 3.549, 4.83], [8.924, 7.633, 6.615], [5.696, 8.146, 3.759], [7.816, 8.51, 0.786], [4.161, 3.14, 3.443], [6.742, 6.389, 7.959], [2.996, 7.581, 0.637], [5.187, 6.29, 1.622], [1.816, 2.343, 3.151], [3.807, 1.072, 1.944], [7.631, 7.431, 1.88], [8.73, 3.038, 9.103], [0.847, 9.09, 2.147], [8.132, 0.074, 4.406], [4.401, 5.637, 4.192], [8.88, 4.833, 2.019], [5.411, 3.91, 0.173], [8.423, 1.243, 6.768], [6.416, 4.327, 3.093]], "Si": [[2.596, 8.679, 2.042], [5.693, 6.726, 5.037], [2.817, 3.807, 2.304], [8.818, 8.107, 3.15], [7.795, 2.728, 5.922], [8.0, 4.808, 3.986], [5.269, 1.413, 5.782], [0.472, 1.695, 8.091], [6.705, 0.875, 1.07], [3.174, 8.52, 6.775]]}}, "run_times": ["melt and quenches on learned NEPs in LAMMPS, and an anneal on PET-MAD-S 1.6, 6 runs (100 atoms): 4,253 to 4,502 s each on 4 vCPUs (AMD EPYC).", "r²SCAN+rVV10 relaxation in VASP, 6 runs (100 atoms): 346 to 631 s each on 16 vCPUs (AMD EPYC, Intel Xeon).", "r²SCAN response to a field in VASP, 4 runs (100 atoms): 470 to 754 s each on 16 vCPUs (AMD EPYC, Intel Xeon).", "r²SCAN+rVV10 force constants in VASP, 4 runs (100 atoms): 359 to 436 s each on 16 vCPUs (AMD EPYC, Intel Xeon).", "r²SCAN+rVV10 elastic constants in VASP, 5 runs (100 atoms): 335 to 1,087 s each on 16 vCPUs (AMD EPYC, Intel Xeon).", "HSE06 levels in VASP, 4 runs (100 atoms): 33 to 59 s each on 16 vCPUs (AMD EPYC, Intel Xeon).", "r²SCAN optical spectrum in VASP, 4 runs (100 atoms): 114 to 365 s each on 16 vCPUs (AMD EPYC, Intel Xeon).", "r²SCAN+rVV10 elastic constants in VASP, with no result: 223 s on 16 vCPUs (AMD EPYC)."]}